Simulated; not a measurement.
{"formula": "CdSbP", "space_group": "C2", "property": "self-trapping of a carrier as a small polaron", "of": {"carrier": "electron"}, "method": {"name": "r²SCAN+rVV10 supercell at one k-point, searched from several distortions in PBEsol, with the carrier's self-interaction avoided by taking its energy from an orbital of the distorted, neutral cell and its forces from a run with a twentieth of it", "program": "VASP 6.6.1, with our DFT code for the permittivities", "known_error": "In 34 cases in oxides and halides, of which only three were free holes, it agreed with measurement on whether a carrier traps itself."}, "notes": ["A starting distortion around a single atom was calculated for Cd and Sb, and for no other element.", "The values leave out spin–orbit coupling."], "caution": "The crystal's structure or ground state is in some doubt; see the notes after the results.", "values": {"trapping_energy_eV": 0.0}, "structure": {"cell": {"a": 4.75, "b": 11.494, "c": 6.212, "beta": 111.72}, "sites": [["Cd", "2a", 0, 0, 0], ["Cd", "2b", 0, 0.3053, 0.5], ["Sb", "4c", 0.0273, 0.6653, 0.7815], ["P", "4c", 0.1934, 0.358, 0.1681]], "relaxed_in": "r²SCAN+rVV10", "starting_structure": "a calculated one from the Alexandria database"}, "ground_state": {"method": "r²SCAN+rVV10", "program": "our DFT code", "energy_above_hull_meV_per_atom": 64, "magnetic_order": "none"}, "repeats": [{"of": "the study of self-trapping", "report": ["Self-trapping wasn't repeated, since no localised state was found."]}], "notes_on_the_results": {"notes": ["The supercell has 48 atoms, and its images lie 11.5 Å apart. In that cell, at one mean-value k-point, away from Γ, VASP relaxed seven starting distortions with PBEsol, in which none bound the electron, and then the likeliest of them with r²SCAN+rVV10. In r²SCAN+rVV10, at that k-point, the undistorted cell's lowest empty orbital is 54% on Cd, 24% on P and 22% on Sb, counting only what lies within spheres about the atoms, which would miss much of it if it is s-like.", "No self-trapped electron was found. From the likeliest starting structure it spread too far to count as localised in both functionals, even when the forces that it exerts on the atoms were artificially increased. So the trapping energy is given as 0. A large polaron, wider than the cell, isn't ruled out.", "The remaining notes are on the crystal's structure and ground state.", "In r²SCAN+rVV10, a gap as narrow as this crystal's is often half the real one, or less."]}, "run_times": {"this_property": ["Our DFT code, r²SCAN single point, 2 runs (6 atoms): 9 s (60 k-points) and 45 s (240 k-points) on 4 vCPUs.", "Our DFT code, r²SCAN single point with band energies, 4 runs (6 atoms, 160 k-points): from 8 s (bands at 20 k-points) to 34 s (bands at 244 k-points) on 4 vCPUs (Intel Xeon), summing to 75 s.", "Our DFT code, r²SCAN DFPT Γ-point phonons, permittivity and Born charges with their ground state (6 atoms, 160 k-points, 1,089-point k-mesh for the density and further k-points of its own for the field's response): 6.4 min on 16 vCPUs (Intel Xeon)."]}}